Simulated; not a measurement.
{"formula": "SiS2", "space_group": "Ibam", "property": "relaxed structure and ground state", "method": {"name": "r²SCANh", "program": "dft", "in_general": "The crystal is relaxed with density functional theory in a plane-wave PAW code, using r²SCANh, a hybrid of r²SCAN with a tenth of exact exchange, with spin. DFT starts from a learned potential's guess (PET-MAD or PET-OMat) where that lies near the starting structure, and from the starting structure too where the guess goes far. A few collinear magnetic orders are tried wherever a moment survives, and the relaxation keeps the starting symmetry unless such an order lowers it. All this is at 0 K, for perfectly ordered crystals, without zero-point energy, spin–orbit coupling, a Hubbard U or long-range dispersion forces. Here r²SCAN relaxes each crystal first and searches its magnetic orders. r²SCANh then relaxes it again on a coarser k-mesh, and its energy is corrected to the usual mesh by the change that r²SCAN shows between the two. That leaves an error of about 2 meV per atom in an insulator, and up to 20 in a metal. Where both functionals give a crystal no moments and a gap of over 0.15 eV, and r²SCAN shows that the coarser mesh displaces its structure, that is corrected in the same way."}, "structure": {"cell": {"a": 5.81, "b": 9.907, "c": 5.539}, "sites": [["Si", "4a", 0, 0, 0.25], ["S", "8j", 0.1987, 0.1144, 0]], "relaxed_in": "r²SCANh", "starting_structure": "a measured one from the Crystallography Open Database", "before_relaxation": {"space_group": "Ibam", "cell": {"a": 5.6, "b": 9.55, "c": 5.53}, "sites": [["Si", "4a", 0, 0, 0.25], ["S", "8j", 0.208, 0.119, 0]]}}, "values": {"volume_Å3_per_atom": 26.57, "density_g_per_cm3": 1.92, "formation_energy_eV_per_atom": -0.782, "band_gap_eV": 3.99, "least_direct_gap_eV": 4.33, "magnetic_order": "none"}, "measured": ["Measured at an unlisted temperature: a = 5.600 Å, b = 9.550 Å and c = 5.530 Å (Zintl and Loosen, Zeitschrift für Physikalische Chemie, 1935; COD 1010272). Cells that old were often given in kX units, and so may be 0.2% too short. The relaxed volume is 7.8% larger. In the measured cell, the relaxed fractional coordinates put every atom within 0.07 Å of its measured place."], "notes_on_the_results": {"notes": ["Relaxed SiS₂: space group Ibam, 6 atoms in the primitive cell, 26.57 Å³ per atom, 1.92 g/cm³", "Neighbours: Si has 4 S at 2.13 Å [SiS₄ tetrahedron, angles 99 to 116°]. S has 2 Si at 2.13 Å (81° apart). The shortest Si–Si distance is 2.77 Å.", "The strongest bonds, judged by their lengths, form chains, and the shortest contact between those is S–S at 3.90 Å.", "Formation energy: −0.782 eV per atom, from Si (space group Fd-3m) and orthorhombic S₈ (space group Fddd).", "Magnetism: no moments.", "r²SCAN had relaxed the crystal to 26.55 Å³ per atom.", "Band gap (r²SCANh): 3.99 eV, indirect, from a point near k = (0.56, 0, 0) to a point near k = (0, 1, 0.23). The least direct gap is 4.33 eV, at a point near k = (0, 1, 0.07). On this structure r²SCAN's gap is 3.33 eV, and its least direct gap is 3.64 eV. Here k is in the reciprocal axes of the conventional cell."]}, "run_times": {"this_calculation": ["r²SCAN single point, 3 runs (6 atoms): from 3 s (3×3×3 k-mesh) to 4 s (245 k-points) on 4 vCPUs (AMD EPYC), summing to 11 s.", "r²SCAN relaxation, 2 runs (6 atoms): 5 s (245 k-points, 2 steps) and 6 s (72 k-points, 7 steps) on 4 vCPUs (AMD EPYC).", "r²SCANh relaxation (6 atoms, 3×3×3 k-mesh, 5 steps): 15 s on 16 vCPUs (Intel Xeon).", "r²SCAN single point with band energies, 2 runs (6 atoms, 72 k-points): 4 s (bands at 18 k-points) and 5 s (bands at 78 k-points) on 4 vCPUs (AMD EPYC).", "r²SCANh single point with band energies (6 atoms, 32 k-points, bands at 3 k-points): 9 s on 16 vCPUs (Intel Xeon).", "Together these used 8.5 vCPU-minutes."]}}